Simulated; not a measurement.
{"formula": "AgPS3", "space_group": "C2/m", "property": "electric field gradients and quadrupole couplings", "method": {"name": "r²SCAN", "program": "dft", "known_error": "In our tests on 74 crystals, 83 quadrupole couplings of various elements lay typically 10% from the measured ones, and within 25% four times in five, though small ones can be far off."}, "notes": ["The gradients are for atoms at rest. Vzz is the tensor's principal value of largest size. A coupling is the size of eQVzz/h, for the isotope's tabulated quadrupole moment Q (Stone, IAEA, INDC(NDS)-0833, 2021). A site's number counts its element's sites in the structure's order.", "The remaining notes are on the crystal's structure and ground state.", "r²SCAN puts Cu's and Ag's filled d levels too high, so such a compound's gap is typically 0.6 to 1.1 eV too narrow, and can close."], "values": {"sites": {"Ag": {"Vzz_1e21_V_per_m2": 8.49, "asymmetry": 0.03}, "P": {"Vzz_1e21_V_per_m2": -3.68, "asymmetry": 0.58}, "S1": {"Vzz_1e21_V_per_m2": -21.3, "asymmetry": 0.63, "Vzz_axis": "at 90° to its shortest bond (to P)", "isotope": "33S", "quadrupole_coupling_size_MHz": 35.7, "highest_NQR_line_MHz": 19.0}, "S2": {"Vzz_1e21_V_per_m2": 18.5, "asymmetry": 0.07, "Vzz_axis": "towards a neighbouring P", "isotope": "33S", "quadrupole_coupling_size_MHz": 31.0, "highest_NQR_line_MHz": 15.5}, "S3": {"Vzz_1e21_V_per_m2": 17.9, "asymmetry": 0.25, "Vzz_axis": "along a (towards a neighbouring P)", "isotope": "33S", "quadrupole_coupling_size_MHz": 30.1, "highest_NQR_line_MHz": 15.2}}}, "structure": {"cell": {"a": 11.251, "b": 7.016, "c": 7.069, "beta": 127.06}, "sites": [["Ag", "4g", 0, 0.2297, 0], ["P", "4i", 0.1524, 0, 0.7161], ["S", "4h", 0, 0.2216, 0.5], ["S", "4i", 0.2, 0, 1.0396], ["S", "4i", 0.3228, 0, 0.6987]], "relaxed_in": "r²SCAN", "starting_structure": "a calculated one from the Alexandria database"}, "ground_state": {"method": "r²SCAN", "program": "dft", "energy_above_hull_meV_per_atom": 6, "magnetic_order": "none"}, "notes_on_the_results": {"notes": ["By Löwdin's projections, S1's p orbital along the axis of Vzz holds 1.82 electrons, and the two across it 1.26 each on average; S2's p orbital along the axis of Vzz holds 1.17 electrons, and the two across it 1.74 each on average; S3's p orbital along the axis of Vzz holds 1.17 electrons, and the two across it 1.73 each on average. These counts move charge from anions to cations, so they compare only between sites with like neighbours, and to about 0.03 electron. In our tests such counts followed large changes of a gradient, but not always those of about 10%."]}, "run_times": {"this_property": ["r²SCAN single point with electric field gradients (10 atoms, 192 k-points): 14 s on 4 vCPUs (AMD EPYC).", "r²SCAN single point (10 atoms, 192 k-points): 18 s on 4 vCPUs (AMD EPYC).", "Together these used 2.1 vCPU-minutes."]}}